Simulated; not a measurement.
{"fragment": "H2", "formula": "H2", "covered_by": "O*, 6 in the cell, or 5.8 a nm²", "face": "Ir(111)", "about": "Part of a network of reactions for the thermal atomic layer deposition of Ir on itself. The slab was cut from the crystal at rev-vdW-DF2's lattice (a = 3.859 Å), and is 11.1 Å thick, with its lowest 67% of atoms held. In rev-vdW-DF2's tests of this slab with Cl, CO and an adatom, a finer k-mesh than the energies' moved an energy of adsorption by up to 0.02 eV (1.0%), a wider cell (where the site was the same) by 0.05 eV (2.3%), and more held layers by 0.06 eV (2.9%), where the percentages are of those energies' mean size.", "method": "Plane-wave PAW DFT in our DFT code. rev-vdW-DF2 made the structures and vibrations, from starts that learned potentials proposed, and r²SCAN+rVV10, optB88-vdW and RPBE are single points on those structures. optB88-vdW is close kin to rev-vdW-DF2, so their agreement shows little. RPBE has no dispersion, so it binds large fragments too weakly, to the slab and to each other. A star marks what is adsorbed. Energies are electronic, with no zero-point energy unless they say so. PET-MAD ran with D3 dispersion. The slab is Ir96, with its lowest 64 atoms held, in a cell of 1.03 nm² by 27.5 Å, with a dipole correction. Its k-mesh is 2×2 shifted for structures and 3×3 shifted for energies, which are extrapolated from a Gaussian smearing of 0.2 eV. Each energy had a search for lower electronic states. rev-vdW-DF2's also tested for a magnet, and the other methods have spin only where it found one. In a bond or a structure the slab's atoms are marked (s) and the layer's (l), and z is from the slab's highest atom under the layer alone. Atoms count as bonded within 1.22 times the sum of their covalent radii plus 0.1 Å, and hollows of different stacking aren't told apart. Wavenumbers are with the slab held still, so by the reduced mass the stretch of a bond to one of its atoms is too low, by up to about half where that atom is much the lighter. The layer is held still too, so the stretch of a heavy atom's bond to one of its light atoms can be several times too low. The layer's copies are spectators, and whatever the equation names is added to them. Every structure has that same count, which stay whole on the slab but are arranged anew, and its energy is taken against the layer alone, as its own search arranged it, which needn't be the lowest way. What is added can squeeze the spectators into the rest of a small cell, which can cost more than on a wide face at this coverage. Only a metal atom that is added, bare or in a complex, may bond to spectators, and not if one of its ligands is their like. Any other bond to one counts as another species, and so as another step. Whether such a layer would form, or last at a process's temperature, isn't tested here.", "the_layer_alone_in_rev-vdW-DF2": {"copies_by_their_bonds": {"O to 3 Ir": 6}}, "known_errors": ["Against 9 binding energies of H, O and small molecules on Ru, Rh and Ir, derived from measurements, the mean absolute error was 0.33 eV (29% of the mean size) in rev-vdW-DF2, 0.49 (43%) in r²SCAN+rVV10, 0.33 (29%) in optB88-vdW and 0.29 (25%) in RPBE. In rev-vdW-DF2, all of them were too strong. RPBE's error is mostly that of NH₃ and two alkanes, which it binds too weakly or not at all. In rev-vdW-DF2, 7 differences between them of over 0.2 eV (0.61 on average) were 25% off, and 100% had the right sign. So rev-vdW-DF2 missed our pass mark (0.2 eV and 25%, with differences under 50% off and 85% right in sign). Trends between faces are barely tested. No measured case had a halogen, a precursor or a large ligand, or was on Mo or a compound.", "That check is of clean faces. Among spectators only two values were checked, water's binding among O on Ru and CO's barrier to burning among O on Rh (with 0.44 of a layer, against the measured 0.5), and the mean absolute error was 0.18 eV (20% of the mean size) in rev-vdW-DF2, 0.33 (37%) in r²SCAN+rVV10, 0.18 (21%) in optB88-vdW and 0.27 (30%) in RPBE. These are too few for a pass.", "A lower arrangement may exist. A fragment that is no step's reactant has seldom had such a start.", "Of 161 random states and tops on covered faces, a search twice as long from another seed found one lower by over 0.1 eV for 29 (18%), by 1.12 eV at most, and only a higher one for 25. It found one for 1 of the 2 that had none.", "In 14 random cases with no spin in the narrower cells, VASP's r²SCAN+rVV10 gave the saddles' heights over their two ends within 0.008 eV of this program's on average (1.0% of their mean size), and 0.04 eV at worst."], "search": "The learned potential PET-MAD relaxed 56 starts, and then 32 changes to the lowest. The starts brought the free molecule down onto the layer or into a hole in it, or took its poses from the clean face, so a lower form may lie behind a barrier. Some were set aside, as it left the surface (12 starts). Another learned potential relaxed the lowest again. DFT relaxed 6 of the proposed structures. The given state is from one in which it was laid on top of the layer.", "reaction": "H2(g) → H2*", "its_energy_eV": {"covered": {"rev-vdW-DF2": -0.07, "r²SCAN+rVV10": -0.09, "optB88-vdW": -0.09, "RPBE": 0.03, "range": "0.12 eV, of values near zero (0.02 eV without RPBE)", "signs": "too near zero to tell"}, "clean": {"rev-vdW-DF2": -0.05, "r²SCAN+rVV10": -0.06, "optB88-vdW": -0.06, "RPBE": 0.02}}, "entrance": "PET-MAD pressed the molecule through the layer onto the slab and lifted it off in several ways, and DFT relaxed only the highest point of the lowest one or two, with the height of its centre held and springs that keep its bonds from stretching far, which can raise it. A point whose layer then moved by over 0.8 Å is passed over, so the easiest way in may be lower. It lay 2.9 Å from the slab, and at -0.07 eV against the free molecule in rev-vdW-DF2. So no clear barrier over the gas was seen, but the potential may hide one further in.", "in_rev-vdW-DF2": {"bonded": "it lies clear of the slab", "bonded_on_the_clean_face": "no bond to the slab", "bonds_to_the_slab_Å": "none, and the nearest contact is 3.25 Å", "own_bonds_Å": {"H1–H2": 0.75}, "bader_charge_e": 0.0, "bader_charges_e": {"H1": 0.0, "H2": 0.0}, "work_function_eV": {"the_layer_alone": 6.13, "with_it": 6.08}, "wavenumbers_cm-1": "48 90 108 144 168 4252", "to_the_nearest_spectators_Å": ["H1–O(l) 3.10", "H2–O(l) 3.10", "H2–O(l) 4.63"], "structure_Å": "H1 0.00 0.00 3.03; H2 0.38 -0.65 3.04; O(l) -2.09 1.41 1.22; O(l) 0.55 -3.16 1.23; O(l) 4.64 -0.81 1.23"}, "doubts": ["Some of these results are doubtful; see the notes after them."], "notes_on_the_results": {"doubts": ["In rev-vdW-DF2 4 of 6 starts of H2* didn't stay as they were. The lowest of those became 2 H*, 0.52 eV below the given state, which may be short-lived."]}, "run_times": ["a search for a fragment's layers with the learned potential PET-MAD (114 atoms): 1,346 s on 16 vCPUs (AMD EPYC).", "anneals by molecular dynamics, and relaxations with a learned potential, and not DFT (102 atoms): 136 s on one shared H100.", "relaxations with a learned potential, and not DFT, 2 runs (102 to 104 atoms): 1 s each on one shared H100.", "rev-vdW-DF2 relaxation of a slab in our DFT code, 10 runs (102 to 104 atoms): 75 to 602 s each on 16 vCPUs (AMD EPYC, Intel Xeon).", "rev-vdW-DF2 single point on a slab in our DFT code, with a search for lower electronic states, 4 runs (102 to 104 atoms): 43 to 978 s each on 16 vCPUs (AMD EPYC, Intel Xeon).", "a search for a fragment's poses with the learned potential PET-MAD (98 atoms): 132 s on 16 vCPUs (AMD EPYC).", "a search for a fragment's poses among spectators with the learned potential PET-MAD (104 atoms): 461 s on 16 vCPUs (AMD EPYC).", "r²SCAN+rVV10 single point on a slab in our DFT code, with a search for lower electronic states, 3 runs (102 to 104 atoms): 226 to 301 s each on 16 vCPUs (AMD EPYC).", "optB88-vdW single point on a slab in our DFT code, with a search for lower electronic states, 3 runs (102 to 104 atoms): 60 to 113 s each on 16 vCPUs (AMD EPYC).", "RPBE single point on a slab in our DFT code, with a search for lower electronic states, 3 runs (102 to 104 atoms): 61 to 94 s each on 16 vCPUs (AMD EPYC, Intel Xeon).", "rev-vdW-DF2 force constants of an adsorbate by finite differences in our DFT code (104 atoms): 243 s on 16 vCPUs (AMD EPYC).", "rev-vdW-DF2 relaxation with a molecule's height held in our DFT code, with the learned potential PET-MAD choosing the steps, 2 runs (104 atoms): 149 to 332 s each on 16 vCPUs (Intel Xeon)."]}